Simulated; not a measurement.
{"formula": "Ir3AuZn4", "space_group": "I4/mmm", "property": "Bader charges", "method": {"name": "r²SCAN, with Bader's analysis of the density", "program": "our DFT code", "known_error": "In our tests on over 100 crystals, our DFT code's and VASP's mean charges of an element differed by 0.01 e in the median, and by about 0.3 e at most, in perchlorates, where our DFT code's match a calculation with all the electrons."}, "notes": ["Sites are numbered by element in the order of the structure's list, and are given only where an element's atoms differ by 0.05 e or more.", "A Bader charge is not an oxidation state: in a salt it's usually smaller, and in an alloy it also counts how the atoms share the space.", "Our own script averages the atoms' charges, and gives any maximum of the density on a bond between two like atoms of a non-metal or metalloid to those atoms.", "Electrons between the atoms, as in an electride, count as an atom's unless the density has a maximum there.", "The values leave out spin–orbit coupling."], "values": {"mean_charges_e": {"Ir": -0.67, "Au": -0.49, "Zn": 0.62}, "charges_of_unlike_sites_e": {"Ir1": -0.63, "Ir2": -0.69}, "mean_basin_volumes_Å3": {"Ir": 18.1, "Au": 18.0, "Zn": 9.8}}, "structure": {"cell": {"a": 4.289, "c": 12.113}, "sites": [["Ir", "2a", 0, 0, 0], ["Ir", "4e", 0, 0, 0.2469], ["Au", "2b", 0, 0, 0.5], ["Zn", "8g", 0, 0.5, 0.1294]], "relaxed_in": "r²SCAN", "starting_structure": "a calculated one from the Alexandria database"}, "ground_state": {"method": "r²SCAN", "program": "our DFT code", "energy_above_hull_meV_per_atom": 29, "magnetic_order": "none"}, "run_times": {"this_property": ["Our DFT code, r²SCAN single point with Bader charges (8 atoms, 800 k-points): 26 s on 4 vCPUs (AMD EPYC)."]}}